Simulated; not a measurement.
{"formula": "La2NiAuN", "space_group": "P4/mmm", "property": "relaxed structure and formation energy", "method": {"name": "r²SCAN", "program": "our DFT code", "known_error": "On magnetic metals in our tests, it missed measured formation enthalpies by 0.08 eV per atom and volumes by 2% on average. Its competing phases and elements may have used any of our builds. Put on one zero, their energies agreed within 0.13 meV per atom in nine of ten, but about one magnetic run in fifty ended in another state."}, "notes": ["A learned potential took the relaxation's first steps, and DFT finished it. No distortion of lower symmetry was looked for, except any that an order of spins or orbitals brings, so the crystal may be unstable against one.", "The values with spin–orbit coupling rest on a further run, with no atom moved and the spins started along c. All the others leave it out. In our tests on six compounds, our DFT code and VASP differed by 0.01 eV per atom on average in the coupling's effect on the formation energy.", "The hull is built from a list of measured and predicted phases of these elements, in the same method. Most of those were relaxed by a learned potential and then loosely by DFT, which in a few left the potential's cell as it was.", "In our tests the cohesive energies of 22 transition metals missed by 0.4 eV per atom on average, and a compound carries its elements' errors in proportion.", "The states at the Fermi level are averaged over about 0.1 eV.", "Our list of phases has no other structure of this formula, so none was compared."], "caution": "Some of these results are doubtful; see the notes after them.", "structure": {"cell": {"a": 5.249, "c": 3.709}, "sites": [["La", "2e", 0, 0.5, 0.5], ["Ni", "1a", 0, 0, 0], ["Au", "1c", 0.5, 0.5, 0], ["N", "1b", 0, 0, 0.5]], "relaxed_in": "r²SCAN", "before_relaxation": {"source": "a calculated one from the Alexandria database", "space_group": "P4/mmm", "cell": {"a": 5.236, "c": 3.751}, "sites": [["La", "2e", 0, 0.5, 0.5], ["Ni", "1a", 0, 0, 0], ["Au", "1c", 0.5, 0.5, 0], ["N", "1b", 0, 0, 0.5]]}}, "values": {"formation_energy_eV_per_atom": -0.889, "energy_above_hull_meV_per_atom": 108, "cohesive_energy_eV_per_atom": 5.03, "band_gap_eV": 0.0, "states_at_fermi_level_per_eV_per_atom": 0.77, "unenhanced_sommerfeld_coefficient_mJ_per_K2_per_mol_of_atoms": 1.8, "density_g_per_cm3": 8.9, "volume_Å3_per_atom": 20.44, "magnetic_order": "ferromagnetic", "kind_of_order_is_decided_in_this_method": true, "net_moment_μB_per_formula_unit": 0.8, "formation_energy_with_spin_orbit_eV_per_atom": -0.9, "band_gap_with_spin_orbit_eV": 0.0, "states_at_fermi_level_with_spin_orbit_per_eV_per_atom": 0.75, "dimensions_of_bonding": 3, "is_polar": false, "nearest_neighbours_Å": {"Ni–N": 1.85, "La–N": 2.62, "La–Au": 3.21}, "neighbours": {"La": "2 N at 2.62 Å (180° apart), 4 Ni at 3.21 Å, 4 Au at 3.21 Å and 6 La at 3.71 Å", "Ni": "2 N at 1.85 Å (180° apart) and 8 La at 3.21 Å", "Au": "8 La at 3.21 Å [cube]", "N": "2 Ni at 1.85 Å (180° apart) and 4 La at 2.62 Å [NNi₂La₄ octahedron]"}, "shortest_distances_of_other_pairs_Å": {"Ni–Ni": 3.71, "Au–Au": 3.71, "Ni–Au": 3.71}, "lowest_mixture_of_other_formulas": [{"formula": "La2NiN2", "space_group": "I4/mmm", "share_of_atoms": 0.5, "formation_energy_eV_per_atom": -1.252, "structure_is_from": "Alexandria"}, {"formula": "LaAu", "space_group": "Cmcm", "share_of_atoms": 0.24, "formation_energy_eV_per_atom": -0.9, "structure_is_from": "the Materials Project"}, {"formula": "La3Au4", "space_group": "R-3", "share_of_atoms": 0.14, "formation_energy_eV_per_atom": -0.904, "structure_is_by_analogy": true}, {"formula": "LaNi5", "space_group": "P6/mmm", "share_of_atoms": 0.12, "formation_energy_eV_per_atom": -0.235, "structure_is_from": "the Materials Project"}], "energy_above_that_mixture_meV_per_atom": 108}, "notes_on_the_results": {"notes": ["The formation energy is relative to double hcp La, ferromagnetic fcc Ni, fcc Au and N₂ molecules.", "DFT often gives a metal weak moments that the real one lacks, so this one's may not be real."]}, "run_times": {"relaxation_and_ground_state": ["The learned potential PET-OMat, first guess at the structure, which DFT may not use (5 atoms): 7 s on 4 vCPUs (AMD EPYC).", "Our DFT code, r²SCAN single point, 11 runs: from 6 s (5 atoms, 96 k-points, spin-polarised) to 27 s (10 atoms, 160 k-points, spin-polarised, light settings) on 4 vCPUs, summing to 3.0 min.", "Our DFT code, r²SCAN single point (10 atoms, 448 k-points, spin-polarised): 23 s on 16 vCPUs (Intel Xeon).", "Our DFT code, r²SCAN relaxation (5 atoms, 350 k-points, spin-polarised, 5 steps): 16 s on 4 vCPUs (AMD EPYC).", "Our DFT code, r²SCAN relaxation, 2 runs (10 atoms, spin-polarised): 17 s (448 k-points, 5 steps) and 18 s (180 k-points, 4 steps) on 16 vCPUs.", "Our DFT code, r²SCAN single point, 3 runs (10 atoms, spin-polarised, light settings): from 49 s to 72 s (both of those: 192 k-points) on 4 vCPUs, summing to 3.0 min.", "Our DFT code, r²SCAN single point, 2 runs (20 atoms, spin-polarised, light settings): 40 s (100 k-points) and 2.5 min (108 k-points) on 16 vCPUs.", "Our DFT code, r²SCAN single point with band energies (5 atoms, 896 k-points, bands at 213 k-points, spin-polarised): 16 s on 16 vCPUs (Intel Xeon).", "Our DFT code, r²SCAN single point with density of states (5 atoms, 250 k-points, 2,000-point k-mesh for the density of states, spin-polarised): 17 s on 4 vCPUs (AMD EPYC).", "Our DFT code, r²SCAN+SOC single point with density of states (5 atoms, 250 k-points, 2,000-point k-mesh for the density of states): 31 s on 16 vCPUs (Intel Xeon).", "Together these used 1.7 vCPU-hours."]}}